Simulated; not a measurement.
{"formula": "Rb5HCl4", "space_group": "Immm", "property": "effective masses", "method": {"name": "r²SCAN+rVV10 without spin–orbit coupling or phonons, as the bare bands' conductivity masses, averaged over each edge's carriers at 300 K", "program": "The DFT code and BoltzTraP2 26.3.1", "known_error": "We have no test on bands as narrow as its holes', whose masses depend strongly on the functional, and whose real carriers often hop as small polarons, while in our tests the electrons' masses of 12 semiconductors were 8% off HSE06's."}, "notes": ["A carrier's mass is the harmonic mean over directions.", "The distance to the next band is the least at one k-point, among the states within 0.1 eV of the edge.", "Values are capped at 50 mₑ. A heavier mass is only rough, and the interpolation's noise can make it far too light.", "Coordinates of k are in the reciprocal axes of the conventional cell.", "The remaining notes are on the crystal's structure and ground state.", "The gap in r²SCAN+rVV10 is typically 20 to 30% too narrow, by our tests."], "caution": "Some of these results are doubtful; see the notes after them.", "values": {"electron_mass_mₑ": 0.78, "electron_masses_by_direction_mₑ": {"along b": 0.55, "along a": 0.56, "along c": 4.0}, "electron_density_of_states_mass_mₑ": 0.98, "effective_density_of_conduction_states_at_300_K_per_cm3": 2.4e+19, "conduction_bottom_at": "zone-boundary point k = (0, 0, 1)", "distance_to_the_next_conduction_band_eV": 0.58, "hole_mass_mₑ": 4.0, "hole_masses_by_direction_mₑ": {"along b": 2.0, "along a": 3.8, "along c": "over 50"}, "hole_density_of_states_mass_mₑ": 4.5, "effective_density_of_valence_states_at_300_K_per_cm3": 2.4e+20, "valence_top_at": "zone-boundary point k = (0.5, 0.5, 0.5)", "distance_to_the_next_valence_band_eV": 2.26}, "structure": {"cell": {"a": 4.548, "b": 6.491, "c": 22.847}, "sites": [["Rb", "2a", 0, 0, 0], ["Rb", "4i", 0, 0, 0.2022], ["Rb", "4i", 0, 0, 0.4088], ["H", "2d", 0.5, 0, 0.5], ["Cl", "4j", 0.5, 0, 0.0999], ["Cl", "4j", 0.5, 0, 0.3048]], "relaxed_in": "r²SCAN+rVV10", "starting_structure": "a calculated one from the Alexandria database"}, "ground_state": {"method": "r²SCAN+rVV10", "program": "dft", "energy_above_hull_meV_per_atom": 13, "magnetic_order": "none"}, "notes_on_the_results": {"notes": ["Holes, whose edge lies at the zone-boundary point k = (0.5, 0.5, 0.5): 2.03 mₑ along b, 3.78 along a and over 100000 along c, with a harmonic mean of 3.97. Their density-of-states mass, with all bands and valleys, is 4.54 mₑ. At the edge's own wavevector, the next band lies 2.44 eV lower. Among the states within 0.1 eV of the edge, that vertical distance falls to about 2.26 eV.", "HSE06 puts the valence top at zone-boundary point k = (0.5, 0.5, 0), so the holes' masses may differ from these."]}, "run_times": {"this_property": ["r²SCAN+rVV10 single point with band energies, 2 runs (10 atoms, 25 k-points): 14 s (bands at 1 k-point) and 31 s (bands at 40 k-points) on 4 vCPUs (Intel Xeon).", "r²SCAN+rVV10 single point with band energies, 4 runs (10 atoms, 25 k-points): from 5 s (bands at 204 k-points) to 15 s (bands at 320 k-points) on 16 vCPUs, summing to 34 s.", "BoltzTraP2, band interpolation and Boltzmann transport (10 atoms, 2 bands, 356 irreducible k-points): 2 s on 4 vCPUs (Intel Xeon).", "Together these used 12 vCPU-minutes."]}}